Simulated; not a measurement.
{"material": "amorphous SiO₂/largely crystalline HfO₂ with an oxide layer of 50% Ba and 50% Y, at 3.6×10¹⁴ cations/cm²", "family": "thinner and thicker dipole layers between amorphous silica and largely crystalline hafnia", "design": {"dopant": "Y", "codopant": "Ba", "share": 50, "cations": 4}, "added_cations_1e14_per_cm2": {"Ba": 1.81, "Y": 1.81}, "method": "Learned potentials made this structure. NEP89 quenched the two films, and PET-MAD relaxed them, and then, with every mass set to 25 u, melted the middle of the stack at 5000 K, held it at 3200 K for 4.5 ps, cooled it to 1400 K in 9 ps and then to 100 K, and relaxed it. r²SCAN at 500 eV (PAW, Γ point, dipole correction) then relaxed it for up to 12 steps, towards 0.12 eV/Å. Atoms tagged 0 stayed where the potentials put them, and those tagged 2 moved as one body. The undoped stacks' and crystalline oxides' values were calculated beforehand in the DFT code, with the same PAW files. A threshold shift is the vacuum step of a blank, which is the same stack with a layer of HfO₂, less this stack's. The blank's layer has as many cations as this one. What HSE06 adds to the blank is taken from a blank with eight. No cell was tested for whether bonds still join the silica to the hafnia.", "check_against_measurements": "At this dose the method failed its check. With La, Al and Y, mean shifts from the blank were 0.165 V off, where predicting no shift gives 0.166, though the three came out in the measured order. From the stack with no layer, which wasn't the check's zero, they were 0.05 V off. The measured values were interpolated or scaled from other doses, and the other elements and quantities are unchecked at this one. No measured shift was compared for Ba. Measured with Y alone, in other stacks: −0.14 V for 0.1 nm of its oxide, and −0.22 V for 0.7 nm (Zheng et al., IEEE Transactions on Electron Devices, 2022).", "limits": "There is no silicon channel, gate metal or fixed charge, and the layer was put at the interface by hand. The potentials have no explicit long-range electrostatics. PET-MAD's energies favour large dipoles more than r²SCAN's do, so it probably exaggerates differences between layers. The slab's free faces can set its gap. The melt's height is fixed by an assumed volume for each oxide, which the added thickness mostly repeats.", "note": "This is one small glass. Its step scatters from glass to glass by 0.6 to 1.2 V, depending on the layer, so only the mean of many is a prediction. A state's shares are as the DFT code divides it among the atoms, and another division would give other shares.", "zero_of_the_shifts": "The blank only adds HfO₂ to HfO₂, which should shift nothing, yet its vacuum step lies 0.21 ± 0.05 V from that of the stack with no layer, for an unknown cause. So the zero of these shifts is unsure by about that much, and those from the blank were mostly more negative than the measured ones.", "threshold_shift_of_all_cells_V": {"mean": -0.535, "standard_error": 0.074, "cells": 128, "mean_from_the_stack_with_no_layer": -0.322}, "r2SCAN": {"vacuum_step_hafnia_less_silica_eV": -0.846, "slab_gap_eV": 4.307, "highest_filled_state_shares": {"Si": 0.05, "O": 0.94, "Hf": 0.0, "Y": 0.0, "Ba": 0.01}, "lowest_empty_state_shares": {"Si": 0.0, "O": 0.39, "Hf": 0.6, "Y": 0.0, "Ba": 0.0}, "threshold_shift_V": -0.598, "largest_force_left_eV_per_angstrom": 0.095, "dopants": {"Ba": {"effective_coordination_number": 5.96, "oxygen_bond_angstrom": 2.829, "share_of_its_oxygens_on_Si": 0.85, "share_of_its_oxygens_on_Hf": 0.62}, "Y": {"effective_coordination_number": 5.12, "oxygen_bond_angstrom": 2.245, "share_of_its_oxygens_on_Si": 0.5, "share_of_its_oxygens_on_Hf": 0.8}}, "Si_O_Si_bridges": 41, "oxygens_on_one_Si": 14, "O_O_bonds": 0}, "structure_from_the_learned_potentials": {"cell_angstrom": [10.5, 10.5, 28.0], "elements": "Si O O O O O O Si O Si O O Si O Si Si O O O O O O O Si O Si Si Si O Si O O Si O Si O O O Si Si O O O O O O Si Si O O O O O O Si Si O O O O O Si Si O O O O Si O Si O Si Hf O O Hf O O Hf Hf Hf O O Hf O O Hf O O O O O O Hf Hf O O Hf O O O O O O O O Hf O O Hf O O Hf Hf O O Hf O O O O O O Hf O Hf O O O Hf O O O Hf Hf Hf Hf O O O O O Hf Hf O O Y Ba Ba Y O O O", "tags": "111010101010111010011001010101100011111010010110000111001101001101000001211112221112221121212212111211121112221221221211222121111212212121212222111111111", "positions_angstrom": [[4.751, 1.928, 10.719], [1.32, 9.616, 12.124], [2.534, 6.883, 14.246], [4.388, 4.452, 6.197], [3.211, 7.851, 11.729], [7.135, 4.186, 6.13], [1.971, 2.316, 12.449], [8.097, 5.47, 6.506], [8.673, 0.918, 15.466], [2.338, 1.19, 5.941], [6.144, 1.468, 9.915], [5.652, 2.505, 7.574], [5.556, 6.268, 9.132], [9.415, 5.931, 10.399], [8.552, 3.823, 12.146], [0.326, 8.301, 8.566], [6.922, 6.423, 10.007], [5.387, 7.601, 8.175], [7.51, 8.94, 7.108], [0.48, 1.785, 14.492], [4.187, 5.609, 12.593], [2.685, 3.723, 7.909], [7.8, 0.941, 7.699], [1.199, 3.243, 11.336], [9.202, 10.196, 5.553], [9.921, 0.547, 14.542], [0.176, 9.542, 5.884], [3.709, 7.114, 13.125], [9.549, 5.746, 5.805], [2.039, 2.093, 14.096], [8.736, 8.134, 12.066], [5.148, 8.707, 5.913], [6.307, 1.23, 8.346], [0.181, 9.492, 7.498], [1.812, 8.435, 11.151], [4.731, 3.558, 11.121], [9.558, 8.347, 9.555], [4.214, 5.938, 9.974], [8.115, 5.311, 9.674], [5.132, 10.328, 6.169], [9.239, 4.821, 15.437], [1.743, 5.409, 5.969], [5.978, 4.854, 8.411], [2.209, 4.556, 11.174], [0.517, 6.892, 7.776], [3.527, 1.817, 9.614], [3.805, 4.897, 11.165], [0.481, 6.482, 6.202], [0.49, 7.967, 5.416], [2.345, 2.781, 5.484], [3.814, 0.568, 5.624], [8.01, 7.196, 15.183], [1.664, 8.57, 9.531], [10.241, 3.664, 11.971], [2.765, 4.144, 6.339], [6.256, 7.944, 6.844], [7.946, 3.984, 10.593], [7.09, 2.38, 16.992], [8.501, 5.274, 8.081], [4.875, 1.148, 12.1], [6.557, 0.323, 5.506], [7.849, 10.387, 6.437], [8.78, 6.019, 14.379], [0.606, 7.351, 11.54], [1.267, 0.123, 5.312], [1.111, 2.613, 9.81], [5.297, 0.058, 7.795], [2.272, 2.344, 8.655], [1.971, 1.234, 7.525], [5.749, 4.013, 7.02], [7.004, 6.656, 6.226], [9.568, 7.426, 10.899], [9.96, 2.248, 22.253], [1.99, 0.452, 19.103], [10.244, 7.797, 17.715], [0.704, 5.919, 18.523], [4.526, 2.488, 16.706], [3.562, 3.997, 22.68], [2.119, 7.495, 21.158], [4.71, 5.745, 22.246], [5.595, 5.807, 18.472], [5.009, 9.675, 16.418], [4.767, 7.674, 18.208], [9.958, 5.747, 22.261], [5.96, 5.746, 20.661], [6.002, 0.495, 22.627], [5.707, 2.346, 18.519], [1.694, 4.007, 18.931], [8.81, 7.498, 22.688], [8.264, 5.254, 13.022], [8.813, 0.504, 22.688], [10.176, 0.209, 18.159], [8.811, 3.996, 22.683], [4.708, 9.243, 22.251], [1.086, 9.211, 18.405], [0.709, 9.24, 20.676], [2.484, 3.564, 14.722], [0.784, 2.027, 18.577], [7.631, 9.309, 17.235], [0.753, 3.999, 22.626], [1.925, 7.448, 19.063], [9.548, 2.645, 17.809], [7.083, 4.004, 19.003], [3.237, 9.244, 20.864], [7.753, 2.705, 12.918], [4.647, 0.568, 18.503], [3.149, 3.954, 17.206], [8.489, 2.248, 20.864], [0.753, 0.497, 22.626], [7.375, 7.497, 21.154], [7.138, 0.633, 19.02], [3.561, 7.495, 22.678], [9.96, 9.247, 22.263], [8.309, 7.359, 17.259], [8.488, 9.249, 20.877], [3.234, 5.746, 20.863], [10.393, 8.743, 13.262], [0.716, 2.246, 20.67], [7.172, 7.444, 18.983], [0.216, 9.681, 14.998], [0.708, 5.75, 20.674], [3.24, 2.244, 20.869], [6.002, 4.002, 22.626], [8.42, 0.769, 17.401], [3.562, 0.493, 22.682], [5.863, 9.372, 18.381], [2.03, 2.127, 17.072], [4.468, 4.022, 18.787], [1.581, 5.413, 16.787], [7.376, 0.498, 21.16], [6.962, 5.7, 17.007], [8.487, 5.748, 20.873], [6.001, 7.492, 22.622], [8.254, 4.092, 17.223], [7.373, 3.999, 21.154], [3.526, 0.593, 16.668], [4.708, 2.246, 22.259], [10.207, 6.761, 14.004], [5.962, 2.252, 20.676], [4.277, 5.579, 16.75], [0.752, 7.498, 22.636], [5.962, 9.242, 20.669], [2.124, 3.995, 21.153], [2.125, 0.494, 21.155], [2.397, 9.346, 16.911], [3.113, 1.032, 14.687], [1.115, 5.254, 14.727], [6.634, 9.776, 12.956], [5.456, 3.083, 13.905], [3.881, 7.748, 16.094], [9.306, 5.539, 18.164], [4.836, 7.915, 13.928], [9.273, 10.456, 13.157]]}, "structure_after_r2SCAN": {"cell_angstrom": [10.5, 10.5, 28.0], "elements": "Si O O O O O O Si O Si O O Si O Si Si O O O O O O O Si O Si Si Si O Si O O Si O Si O O O Si Si O O O O O O Si Si O O O O O O Si Si O O O O O Si Si O O O O Si O Si O Si Hf O O Hf O O Hf Hf Hf O O Hf O O Hf O O O O O O Hf Hf O O Hf O O O O O O O O Hf O O Hf O O Hf Hf O O Hf O O O O O O Hf O Hf O O O Hf O O O Hf Hf Hf Hf O O O O O Hf Hf O O Y Ba Ba Y O O O", "tags": "111010101010111010011001010101100011111010010110000111001101001101000001211112221112221121212212111211121112221221221211222121111212212121212222111111111", "positions_angstrom": [[4.727, 1.914, 10.715], [1.39, 9.688, 12.048], [2.32, 6.93, 13.938], [4.388, 4.452, 6.197], [3.215, 7.842, 11.558], [7.135, 4.186, 6.13], [1.818, 2.312, 12.296], [8.097, 5.47, 6.506], [8.195, 1.008, 14.948], [2.338, 1.19, 5.941], [6.116, 1.475, 9.909], [5.652, 2.505, 7.574], [5.545, 6.266, 9.118], [9.415, 5.991, 10.334], [8.521, 3.979, 12.064], [0.326, 8.301, 8.566], [6.907, 6.436, 9.99], [5.387, 7.601, 8.175], [7.51, 8.94, 7.108], [0.15, 2.078, 14.26], [4.172, 5.621, 12.524], [2.685, 3.723, 7.909], [7.8, 0.941, 7.699], [1.13, 3.32, 11.227], [9.202, 10.196, 5.553], [9.596, 0.832, 14.167], [0.176, 9.542, 5.884], [3.621, 7.117, 12.974], [9.549, 5.746, 5.805], [1.775, 2.206, 13.944], [8.669, 8.229, 11.979], [5.148, 8.707, 5.913], [6.307, 1.23, 8.346], [0.181, 9.492, 7.498], [1.809, 8.471, 11.089], [4.696, 3.546, 11.093], [9.535, 8.39, 9.509], [4.193, 5.915, 9.915], [8.109, 5.347, 9.646], [5.132, 10.328, 6.169], [8.895, 5.095, 15.126], [1.743, 5.409, 5.969], [5.978, 4.854, 8.411], [2.183, 4.598, 11.115], [0.517, 6.892, 7.776], [3.49, 1.805, 9.625], [3.788, 4.889, 11.112], [0.481, 6.482, 6.202], [0.49, 7.967, 5.416], [2.345, 2.781, 5.484], [3.814, 0.568, 5.624], [7.65, 7.477, 14.745], [1.664, 8.593, 9.479], [10.233, 3.867, 11.926], [2.765, 4.144, 6.339], [6.256, 7.944, 6.844], [7.958, 3.988, 10.502], [6.709, 2.6, 16.511], [8.501, 5.274, 8.081], [4.84, 1.146, 12.098], [6.557, 0.323, 5.506], [7.849, 10.387, 6.437], [8.561, 6.324, 14.075], [0.555, 7.445, 11.502], [1.267, 0.123, 5.312], [1.05, 2.674, 9.722], [5.297, 0.058, 7.795], [2.272, 2.344, 8.655], [1.971, 1.234, 7.525], [5.749, 4.013, 7.02], [7.004, 6.656, 6.226], [9.517, 7.484, 10.854], [9.599, 2.455, 21.801], [1.655, 0.652, 18.583], [9.858, 7.97, 17.279], [0.337, 6.103, 18.062], [4.128, 2.602, 16.403], [3.201, 4.204, 22.227], [1.759, 7.703, 20.706], [4.35, 5.952, 21.794], [5.224, 5.97, 18.056], [4.592, 9.864, 16.138], [4.41, 7.844, 17.885], [9.597, 5.954, 21.809], [5.599, 5.953, 20.209], [5.641, 0.702, 22.175], [5.347, 2.537, 18.099], [1.318, 4.209, 18.501], [8.449, 7.706, 22.236], [8.226, 5.515, 12.697], [8.453, 0.711, 22.235], [9.758, 0.423, 17.787], [8.45, 4.203, 22.231], [4.348, 9.45, 21.799], [0.635, 9.385, 17.996], [0.349, 9.448, 20.224], [2.286, 3.692, 14.488], [0.364, 2.233, 18.143], [7.261, 9.501, 16.771], [0.392, 4.206, 22.174], [1.538, 7.64, 18.617], [9.178, 2.818, 17.273], [6.721, 4.2, 18.56], [2.877, 9.451, 20.412], [7.772, 2.934, 12.954], [4.311, 0.742, 18.239], [2.769, 4.131, 16.797], [8.128, 2.456, 20.412], [0.393, 0.704, 22.174], [7.014, 7.705, 20.702], [6.811, 0.845, 18.556], [3.201, 7.702, 22.226], [9.6, 9.454, 21.811], [7.935, 7.553, 16.845], [8.127, 9.457, 20.425], [2.873, 5.953, 20.41], [10.321, 8.992, 13.098], [0.356, 2.453, 20.218], [6.833, 7.67, 18.552], [-0.141, 10.006, 14.807], [0.347, 5.957, 20.222], [2.88, 2.452, 20.417], [5.642, 4.209, 22.174], [8.041, 0.971, 16.926], [3.202, 0.701, 22.23], [5.524, 9.55, 17.981], [1.609, 2.344, 16.669], [4.106, 4.2, 18.397], [1.202, 5.563, 16.329], [7.015, 0.706, 20.707], [6.594, 5.912, 16.569], [8.126, 5.956, 20.421], [5.641, 7.699, 22.17], [7.894, 4.31, 16.807], [7.012, 4.206, 20.702], [3.049, 0.724, 16.555], [4.348, 2.453, 21.806], [10.027, 7.069, 13.948], [5.602, 2.459, 20.224], [3.912, 5.757, 16.398], [0.391, 7.705, 22.184], [5.602, 9.449, 20.217], [1.763, 4.202, 20.701], [1.764, 0.702, 20.703], [1.979, 9.452, 16.55], [2.729, 1.072, 14.541], [0.837, 5.335, 14.237], [6.535, 9.709, 13.141], [5.367, 3.004, 13.899], [3.466, 7.91, 15.828], [8.931, 5.723, 17.799], [4.657, 7.949, 13.85], [9.243, 10.685, 12.716]]}, "run_times": ["melt and quench of 2 cells with the learned potential PET-MAD, 64 runs (153 atoms): 1,870 to 5,090 s each on 4 vCPUs (AMD EPYC, Intel Xeon).", "r²SCAN relaxation, 128 runs (153 atoms): 103 to 1,250 s each on 16 vCPUs (AMD EPYC, Intel Xeon).", "HSE06 single point, 4 runs (153 atoms): 381 to 768 s each on 16 vCPUs (AMD EPYC, Intel Xeon)."]}